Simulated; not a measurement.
{"formula": "Zr6CuP2", "space_group": "P-62m", "property": "Bader charges", "method": {"name": "r²SCAN, with Bader's analysis of the density", "program": "our DFT code", "known_error": "In our tests on over 100 crystals, our DFT code's and VASP's mean charges of an element differed by 0.01 e in the median, and by about 0.3 e at most, in perchlorates, where our DFT code's match a calculation with all the electrons."}, "notes": ["A Bader charge is not an oxidation state: in a salt it's usually smaller, and in an alloy it also counts how the atoms share the space.", "Our own script averages the atoms' charges, and gives any maximum of the density on a bond between two like atoms of a non-metal or metalloid to those atoms.", "Electrons between the atoms, as in an electride, count as an atom's unless the density has a maximum there."], "structure": {"cell": {"a": 7.321, "c": 3.672}, "sites": [["Zr", "3f", 0.4155, 0, 0], ["Zr", "3g", 0.7446, 0, 0.5], ["Cu", "1a", 0, 0, 0], ["P", "2d", "1/3", "2/3", 0.5]], "relaxed_in": "r²SCAN", "starting_structure": "a calculated one from the Alexandria database"}, "values": {"mean_charges_e": {"Zr": 0.97, "Cu": -1.86, "P": -1.98}, "mean_basin_volumes_Å3": {"Zr": 17.2, "Cu": 20.0, "P": 23.7}}, "ground_state": {"method": "r²SCAN", "program": "our DFT code", "energy_above_hull_meV_per_atom": 67, "magnetic_order": "none"}, "run_times": {"this_property": ["Our DFT code, r²SCAN single point with Bader charges (9 atoms, 686 k-points): 53 s on 4 vCPUs (Intel Xeon)."]}}